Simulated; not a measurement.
{"property": "capture of carriers at a defect's level", "host": "α-Al₂O₃", "formula": "Al2O3", "space_group": "R-3c", "defect": "Y on a site of Al next to a vacancy of Al", "symbol": "Y_Al–v_Al", "level": "(+1/0)", "series": ["Capture at the levels of Y_Al–v_Al in α-Al₂O₃", "Capture at the (+1/0) level of Y_Al in α-Al₂O₃, alone and with a neighbouring defect", "Capture at the (+1/0) level of v_Al in α-Al₂O₃, alone and with a neighbouring defect"], "method": "Every value is calculated by DFT, and not measured, in our plane-wave PAW DFT code. Each is under its method's name: the screened hybrid HSE06; DD-r²SCAN, which is r²SCAN with a share of 1/ε∞ = 0.322 of unscreened exact exchange; the middle-range hybrid HISS; or plain r²SCAN, whose gap is too narrow. The cell has 190 sites, on r²SCAN's lattice, with one mean-value k-point and smooth cutoffs centred on 510 eV (HSE06 and HISS) and 540 eV (DD-r²SCAN and r²SCAN). Each charge's start came from a search of many sites, shapes and spins in r²SCAN and HSE06, on an earlier build. HSE06 relaxed those starts. To find two states that a downhill path joins, one charge's structure is then given the other charge and relaxed. Each method relaxed both states at those spins, and followed each along the line through the minima, with closed shells kept unpolarised. Lower electronic states were searched for at both minima's structures, and not at the other points. The points take a looser SCF tolerance than the default, which moved a test's energy by under 0.2 meV. Where the carrier leaves its orbital on the defect, the difference of the two curves is extended as a straight line. Levels have Kumagai and Oba's correction (Phys. Rev. B 89, 195205), and count from that method's own band edges. The ions beyond the cell are added, as a second vibration that a point charge displaces, to the relaxation energies, Huang–Rhys factors, light, barriers and cross-sections. Cross-sections follow Alkauskas, Yan and Van de Walle (Phys. Rev. B 90, 075202), on each method's anharmonic curves. All take HSE06's electron–phonon coupling with the bands within 26 meV of the edge, uncorrected for the cell's charge, and a point charge's Sommerfeld factor at HSE06's harmonic mean mass. That analysis is by our own code. There is no spin–orbit coupling, dispersion term, vibrational entropy or narrowing of the gap by vibrations.", "lab_check": {"result": "This kind missed most of the marks that were set before it was compared with measurements. Only its levels passed. The figures are HSE06's, mostly for Si, Ge and GaN, and no gate oxide or silicon nitride was checked.", "levels": "Passed in HSE06 and DD-r²SCAN, and missed in the other two. 55 of 57 were found, and missed by 0.13 eV on average (10% of the gap), and by up to 0.67. DD-r²SCAN's missed by 0.13, HISS's by 0.18 and r²SCAN's by 0.28. Differences within a host missed by 0.14 eV, which is 90% of their mean size, though those over 0.2 eV had the right sign in 93% of pairs. The only three in oxides (Ga₂O₃ and ZnO) were all about 0.4 eV too shallow (34 to 71% of their depth). HSE06's gaps of GaN and AlN are 8% too narrow, and the other hybrids' 5 to 16% too wide. Oxides' gaps may be further off.", "relaxation_energies": "Missed. 20 were too large by 0.17 eV on average (53% of the measured mean), as an offset and not a factor, and the other hybrids' were larger still. In GaN about 0.07 eV of that comes from how the measured ones are defined. Changes within a host were good to 28%, and those over 0.1 eV had the right sign in 96% of pairs. Ten phonon energies were 37% too low, largely as they leave out the ions beyond the cell.", "light": "Missed. All 16 energies were too low, by 0.45 eV on average (17%; DD-r²SCAN's missed by 12% and HISS's by 11%) and by up to 1.3 in ZnO, though changes over 0.2 eV within a host all had the right sign. Ten widths in GaN were within 11% on average, but their order was unreliable.", "cross_sections": "Missed badly. 30 of 44 got a value. The 16 that release under three times their relaxation energy were off by a median factor of 10, and by up to 10⁵. The other 14 were off by a median factor of about 6,000, and by up to 10¹⁰ or more, nearly all too low, as were all 7 at attractive centres.", "barriers": "Missed. The cross-sections' own had a value for only 11, which missed by 0.02 eV on average, or as much as their size. Of the 16 classical barriers on the curves, 8 were under 0.1 eV, and the rest were 0.12 to 2.3 eV. So a high barrier or a small cross-section here doesn't show that the real capture is slow."}, "known_error": "A random sample, of 69 levels of 25 defects, was repeated in HSE06 in a cell about twice as large, at one k-point. In gaps over 2 eV the levels moved by 0.3% of the gap on average, the relaxation energies by 1.5% of their mean and the barriers by 5% of theirs. In narrower gaps those were 1.3%, 7% and 27%, the last mostly in a few cases. Cross-sections typically moved under twofold, but at worst by over 10⁵ (in Ge). By the later, fuller set of those repeats, about one in nine distances between the minima, and one in seven Huang–Rhys factors, moved by 10% or more. Searching 26 crossings in all coordinates changed their barriers by about 20% of their mean, and lowered 5 by over 0.1 eV. In a small cell, VASP's HSE06 repeated 172 sums of the two relaxation energies to 0.3% of their mean in the wider gaps, and to 0.5% in the narrower. In one more it ended in another electronic state, and was 55% higher. A barrier that rests on an extended curve is rough. Searching 61 defects again, with three times the random moves, found a lower state at 7 of their 183 stable charges (4%).", "definitions": "Q is the mass-weighted distance along the straight line from the higher charge's minimum (x = 0) to the lower's (x = 1). A charge's relaxation energy is its energy at the other's structure above its own minimum. Its phonon energy is from the cell's curvature along Q about that minimum, and its Huang–Rhys factor counts the phonons in its relaxation. A barrier on the curves is the least classical energy at which the two states meet, with the carrier at its band's edge. Tunnelling or a crossing off the line can make a real activation energy far lower, and a repulsive centre's field adds to it. Marcus's is (released − λ)²/4λ, for the mean relaxation energy λ, where the two are within twofold. A capture is inverted if it releases more than the final charge's relaxation energy. Light's energies are vertical ones, between the level and that band's edge. They're given where they lie in the gap and both charges keep the carrier on the defect, and don't show that it glows. A width is at half height, for a Gaussian. It takes one vibration along the line for all those in the cell, and so is narrower than they would give wherever soft and stiff ones both take part. A cross-section is for direct capture by many phonons alone, into one final structure, and is the coefficient over √(3kT/m), with the density-of-states mass. It leaves out capture through excited or hydrogen-like states, other vibrations, Auger capture and light, so a real one can be far larger. The carrier is taken to be in its band, though many oxides trap holes by themselves. A host's atom between the sites, with an empty site beside it, has sometimes just swung aside by about 1 Å, with its bonds whole. A small v is a vacancy.", "notes_with_values_in_HSE06_unless_they_name_another_method": ["Some of these results are doubtful; see the notes after them."], "band_gap_eV": {"HSE06": 8.11, "DD-r²SCAN": 10.15, "HISS": 9.45, "r²SCAN": 7.15}, "level_above_valence_band_eV": {"HSE06": 1.02, "DD-r²SCAN": 2.1, "HISS": 1.54, "r²SCAN": 0.39}, "distance_between_the_minima_u½Å": {"HSE06": 1.56, "DD-r²SCAN": 1.65, "HISS": 1.65, "r²SCAN": 1.07}, "longest_move_of_an_atom_Å": {"HSE06": 0.16, "DD-r²SCAN": 0.19, "HISS": 0.19, "r²SCAN": 0.1}, "part_of_each_relaxation_energy_from_ions_beyond_the_cell_eV": 0.39, "states": [{"charge": 1, "net_spin_μB": 2, "structure_in_HSE06": "One Al lies between the sites, with 6 O at 1.85 to 1.97 Å. One Y lies 0.43 Å from a 6-fold site of Al, with 7 O at 2.09 to 2.82 Å. A 6-fold site of Al is empty, 1.81 Å from the Al and 5.09 Å from the Y. A 6-fold site of Al is empty, 2.04 Å from the Al and 2.45 Å from the Y. The two empty sites are 3.85 Å apart. Those two atoms are 3.60 Å apart. Of the host's other atoms, these have drawn together: O–O from 2.53 to 1.44 Å. Of the host's other atoms, these have drawn apart: Al–O from 1.86 to 2.45 Å.", "relaxation_energy_eV": {"HSE06": 1.11, "DD-r²SCAN": 1.59, "HISS": 1.53, "r²SCAN": 0.63}, "phonon_energy_meV": {"HSE06": 58, "DD-r²SCAN": 61, "HISS": 62, "r²SCAN": 47}, "Huang_Rhys_factor": {"HSE06": 16.0, "DD-r²SCAN": 23.0, "HISS": 22.0, "r²SCAN": 8.6}}, {"charge": 0, "net_spin_μB": 1, "structure_in_HSE06": "One Al lies between the sites, with 6 O at 1.86 to 1.97 Å. One Y lies 0.44 Å from a 6-fold site of Al, with 7 O at 2.09 to 2.83 Å. A 6-fold site of Al is empty, 1.81 Å from the Al and 5.10 Å from the Y. A 6-fold site of Al is empty, 2.04 Å from the Al and 2.45 Å from the Y. The two empty sites are 3.85 Å apart. Those two atoms are 3.60 Å apart. Of the host's other atoms, these have drawn together: O–O from 2.53 to 1.44 Å. Of the host's other atoms, these have drawn apart: Al–O from 1.86 to 2.45 Å.", "relaxation_energy_eV": {"HSE06": 1.27, "DD-r²SCAN": 1.71, "HISS": 1.72, "r²SCAN": 0.78}, "phonon_energy_meV": {"HSE06": 64, "DD-r²SCAN": 67, "HISS": 67, "r²SCAN": 54}, "Huang_Rhys_factor": {"HSE06": 17.0, "DD-r²SCAN": 23.0, "HISS": 23.0, "r²SCAN": 11.0}}], "electron_capture": {"reaction": "Y_Al–v_Al(+1) + e⁻ → Y_Al–v_Al(0)", "centre": "attractive", "energy_released_eV": {"HSE06": 7.09, "DD-r²SCAN": 8.05, "HISS": 7.9, "r²SCAN": 6.76}, "barrier_rests_on_an_extended_curve_in": "HSE06, DD-r²SCAN, HISS and r²SCAN", "barrier_on_the_curves_eV": {"HSE06": "over 2.5", "DD-r²SCAN": "over 2.5", "HISS": "over 2.5", "r²SCAN": "over 2.5"}, "Marcus's_barrier_eV": {"HSE06": "over 2.5", "DD-r²SCAN": "over 2.5", "HISS": "over 2.5", "r²SCAN": "over 2.5"}, "emitted_light_eV": {"HSE06": 5.82, "DD-r²SCAN": 6.34, "HISS": 6.18, "r²SCAN": 5.98}, "its_width_at_0_K_eV": {"HSE06": 0.6, "DD-r²SCAN": 0.81, "HISS": 0.82, "r²SCAN": 0.6}, "absorbed_light_that_frees_the_carrier_eV": {"DD-r²SCAN": 9.65, "HISS": 9.43}, "doubts_on_the_cross_section": "In HSE06 the capture releases over three times its relaxation energy, where one vibration gives far too little, and other routes usually take over. An attractive centre often captures much faster through its hydrogen-like states.", "direct_multiphonon_cross_section_at_300_K_cm²": {"HSE06": "under 1e-24", "DD-r²SCAN": "under 1e-24", "HISS": "under 1e-24", "r²SCAN": "under 1e-24"}, "in_HSE06": {"coupling_eV_per_u½Å": 0.0093, "coupling_taken_at": "Y_Al–v_Al(+1)", "Sommerfeld_factor_at_300_K": 10.0}}, "hole_capture": {"reaction": "Y_Al–v_Al(0) + h⁺ → Y_Al–v_Al(+1)", "centre": "neutral", "energy_released_eV": {"HSE06": 1.02, "DD-r²SCAN": 2.1, "HISS": 1.54, "r²SCAN": 0.39}, "barrier_rests_on_an_extended_curve_in": "HSE06, DD-r²SCAN and HISS", "barrier_on_the_curves_eV": {"HSE06": 0.01, "DD-r²SCAN": 0.05, "HISS": 0.0, "r²SCAN": 0.03}, "Marcus's_barrier_eV": {"HSE06": 0.01, "DD-r²SCAN": 0.03, "HISS": 0.0, "r²SCAN": 0.04}, "emitted_light_eV": {"DD-r²SCAN": 0.5}, "absorbed_light_that_frees_the_carrier_eV": {"HSE06": 2.29, "DD-r²SCAN": 3.81, "HISS": 3.27, "r²SCAN": 1.17}, "direct_multiphonon_cross_section_at_300_K_cm²": {"HSE06": 6.6e-15, "DD-r²SCAN": 3.2e-15, "HISS": 7.3e-15, "r²SCAN": 2.9e-15}, "its_range_among_the_hybrids_in_decades": 0.4, "in_HSE06": {"coupling_eV_per_u½Å": 0.036, "coupling_taken_at": "Y_Al–v_Al(+1)", "Sommerfeld_factor_at_300_K": 1.0, "coefficient_at_300_K_cm³_per_s": 5.3e-08, "cross_section_cm²": {"150 K": 9.7e-15, "450 K": 5e-15}, "its_activation_energy_near_300_K_eV": -0.02}}, "agreement_between_methods": {"the_level_lies": {"in the gap's lower half": "HSE06, DD-r²SCAN, HISS and r²SCAN"}, "the_lower_barrier_on_the_curves_is": {"the hole's": "HSE06, DD-r²SCAN, HISS and r²SCAN"}, "the_electron's_capture_is": {"inverted": "HSE06, DD-r²SCAN, HISS and r²SCAN"}, "the_hole's_capture_is": {"not inverted": "HSE06 and r²SCAN", "inverted": "DD-r²SCAN and HISS"}, "range_of_λ_among_the_hybrids_as_percent_of_its_mean": 31}, "atoms_in_HSE06": {"orbital_that_takes_the_carrier": "By Löwdin's projections at x = 0.5 and one k-point, which can make like atoms differ, it has 60% on O13 (mostly p), 13% on O16 (mostly p) and 6% on O9 (mostly p), and 3% on the half of the atoms that is furthest from the defect.", "bonds_and_near_distances_that_change_most_Å_from_+1_to_0": ["Al2–O13 1.993 → 1.836", "Al3–O15 1.937 → 2.088", "O13–Al3 1.888 → 1.769", "Al2–O14 1.863 → 1.962", "Al4–O13 1.863 → 1.767", "Al4–O18 1.880 → 1.971", "O3–O13 4.022 → 3.938", "O12–O9 2.634 → 2.695", "O6–O9 3.921 → 3.981"], "shortest_distances_between_a_vacancy's_neighbours_Å": ["O–O 1.44 → 1.44 (2.53 in the perfect crystal)", "O–O 2.51 → 2.51 (2.53 in the perfect crystal)", "O–O 2.59 → 2.59 (2.73 in the perfect crystal)", "O–O 2.61 → 2.61 (2.62 in the perfect crystal)", "O–O 2.62 → 2.62 (2.53 in the perfect crystal)", "O–O 2.64 → 2.64 (2.53 in the perfect crystal)"], "columns": "atom | place at x = 0, in Å from the defect's middle | move to x = 1, in Å | moments at x = 0 and 1, in μB | Bader charges likewise", "nearest_atoms": ["Y1 | 0.01 1.77 -1.97 | 0.00 0.00 0.00 | 0.00 0.00 | 2.26 2.25", "Al1 | 0.00 -0.60 0.74 | 0.00 0.00 0.00 | 0.00 0.00 | 2.59 2.59", "O1 | 0.99 -0.02 -2.68 | 0.00 0.00 0.00 | 0.00 0.00 | -0.92 -0.92", "O2 | -0.74 0.82 -0.19 | -0.01 0.00 -0.01 | 0.00 0.00 | -1.66 -1.66", "O3 | -1.66 -0.53 1.69 | 0.00 0.00 -0.01 | 0.02 0.02 | -1.71 -1.71", "O4 | 0.95 -1.47 -2.67 | 0.00 0.00 0.00 | 0.00 0.00 | -0.84 -0.84", "O5 | 0.95 0.78 1.66 | -0.02 0.01 -0.02 | 0.01 0.00 | -1.71 -1.72", "O6 | 0.74 -2.08 1.66 | -0.01 -0.02 -0.03 | 0.02 0.01 | -1.71 -1.72", "O7 | -0.90 -1.94 -0.33 | -0.01 0.00 -0.01 | 0.00 0.00 | -1.72 -1.72", "O8 | 1.69 -0.70 -0.28 | 0.00 0.00 0.00 | 0.00 0.00 | -1.71 -1.72", "O9 | -0.75 0.69 4.01 | -0.03 0.03 0.00 | 0.04 0.02 | -1.67 -1.69", "O10 | -1.48 -0.49 -2.78 | 0.00 0.00 -0.01 | 0.00 0.00 | -1.69 -1.69", "O11 | -1.89 2.30 -2.68 | 0.00 0.00 0.00 | 0.00 0.00 | -1.65 -1.65", "O12 | -0.74 -1.95 4.02 | -0.03 -0.03 -0.01 | 0.76 0.75 | -1.03 -1.04", "O13 | 1.59 -0.55 4.05 | -0.07 -0.05 -0.05 | 0.72 0.01 | -1.06 -1.70", "Al2 | -0.04 -0.52 5.19 | 0.08 0.00 -0.10 | 0.02 0.01 | 2.59 2.59", "Al3 | 2.36 0.81 2.98 | -0.10 -0.11 0.07 | 0.01 0.00 | 2.59 2.59", "Al4 | 2.44 -2.06 4.74 | -0.04 0.10 -0.03 | 0.01 0.00 | 2.59 2.59", "O14 | -1.67 -0.70 6.08 | 0.01 -0.01 -0.02 | 0.00 0.00 | -1.72 -1.72", "O15 | 3.14 2.06 1.72 | 0.00 -0.01 0.00 | 0.00 0.00 | -1.73 -1.72", "O16 | 3.09 -0.70 5.97 | 0.06 -0.03 0.09 | 0.13 0.00 | -1.63 -1.73", "O17 | -1.46 2.20 6.07 | 0.00 0.01 0.01 | 0.00 0.00 | -1.72 -1.73", "O18 | 3.08 -3.24 6.05 | 0.01 0.01 -0.01 | 0.00 0.00 | -1.73 -1.73"]}, "curves_in_HSE06": {"columns": "x | Q in u½Å | the cell's energy in eV above its own minimum, of Y_Al–v_Al(+1) | of Y_Al–v_Al(0). Brackets mark a point that the curve leaves out, as one charge's electrons are changing their state there or before it, and a dash one that wasn't obtained.", "points": ["-1.59 | -2.48 | 2.609 | –", "-1.17 | -1.84 | 1.406 | –", "-0.78 | -1.21 | 0.605 | (2.056)", "-0.39 | -0.60 | 0.148 | 1.372", "0.00 | 0.00 | 0.000 | 0.879", "0.25 | 0.39 | 0.059 | 0.571", "0.50 | 0.78 | 0.229 | 0.280", "0.75 | 1.17 | 0.475 | 0.073", "1.00 | 1.56 | (0.715) | 0.000", "1.35 | 2.11 | (0.986) | 0.149", "1.69 | 2.65 | – | 0.610", "2.04 | 3.19 | – | 1.412", "2.40 | 3.75 | – | 2.614"]}, "host_crystal": {"primitive_cell_Å": ["-4.7596 0.0000 0.0000", "2.3798 -4.1219 0.0000", "-2.3798 1.3740 4.3321"], "supercell_matrix": [[-2, -3, -1], [0, 2, -1], [3, 0, -1]], "nearest_image_Å": 12.7, "means_over_directions_in_r²SCAN": {"optical_permittivity": 3.1, "static_permittivity": 10.1, "mean_longitudinal_optical_phonon_meV": 108}, "masses_of_one_band_and_valley_in_HSE06": {"electron": {"density_of_states": 0.38, "harmonic_mean": 0.38}, "hole": {"density_of_states": 2.1, "harmonic_mean": 0.9}}}, "notes_on_the_results": {"notes_with_values_in_HSE06_unless_they_name_another_method": ["The search for starts, in HSE06 or r²SCAN, met a state well under its own lowest Y_Al–v_Al(+1), at this charge or another, in which the host had rearranged further or another defect had formed. That state wasn't taken as a start.", "In the search for starts Y_Al–v_Al(+1) had another spin within 0.1 eV, so its spin is undecided.", "The search for starts, in HSE06 or r²SCAN, met a state well under its own lowest Y_Al–v_Al(0), at this charge or another, in which the host had rearranged further or another defect had formed. That state wasn't taken as a start.", "In r²SCAN the search's lowest Y_Al–v_Al(0) had a net spin of 3 μB, but that method's values here are at HSE06's spin.", "In HSE06 the carrier moves to other atoms on the way to the conduction band, and the curves follow it. Its first orbital might give a lower barrier.", "In HSE06 and HISS the carrier changes its orbital on the defect between the minima. The curves keep to one orbital, so barriers beyond that change are less sure."]}, "run_times": ["HSE06 relaxation and search for lower electronic states in our DFT code, 3 runs (189 atoms): 21 to 38 s each on one H100.", "HSE06 in our DFT code: both charges' relaxations, the points of both curves, and the searches for lower electronic states (189 atoms): 202 s on one H100.", "HSE06 relaxation of the perfect supercell, and band edges in the primitive cell, in our DFT code (190 atoms): 22 s on one H200.", "HSE06 electron–phonon couplings with the band edges in our DFT code (189 atoms): 154 s on one H100.", "DD-r²SCAN in our DFT code: both charges' relaxations, the points of both curves, and the searches for lower electronic states (189 atoms): 282 s on one H100.", "DD-r²SCAN relaxation of the perfect supercell, and band edges in the primitive cell, in our DFT code (190 atoms): 14 s on one H200.", "HISS in our DFT code: both charges' relaxations, the points of both curves, and the searches for lower electronic states (189 atoms): 263 s on one H100.", "HISS relaxation of the perfect supercell, and band edges in the primitive cell, in our DFT code (190 atoms): 28 s on one H200.", "r²SCAN in our DFT code: both charges' relaxations, the points of both curves, and the searches for lower electronic states (189 atoms): 960 s on 32 vCPUs (Intel Xeon 6975P-C).", "r²SCAN relaxation of the perfect supercell, and band edges in the primitive cell, in our DFT code (190 atoms): 12 s on 32 vCPUs (AMD EPYC)."]}